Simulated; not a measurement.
{"formula": "Nb4Ru5Ir4", "space_group": "I4/m", "property": "plasma frequency and Fermi velocity", "method": {"name": "r²SCAN", "program": "The DFT code and BoltzTraP2 26.3.1", "known_error": "In our tests on 28 metals, its plasma frequencies missed the measured ones by 13% in the median and were mostly too high, most of all in the magnets Fe and FeSn, at 1.7 and 2.6 times the measured."}, "notes": ["BoltzTraP2 interpolated the bands from 3082 irreducible k-points. The sums over the Fermi surface are at 300 K, without spin–orbit coupling. The plasma frequency is Drude's, unscreened. All electrons are taken to have one mean free path λ, which isn't calculated. Correlations that make electrons heavier are left out."], "structure": {"cell": {"a": 10.012, "c": 3.892}, "sites": [["Nb", "8h", 0.1385, 0.2218, 0], ["Ru", "2a", 0, 0, 0], ["Ru", "8h", 0.3082, 0.4646, 0], ["Ir", "8h", 0.0804, 0.6113, 0]], "relaxed_in": "r²SCAN", "starting_structure": "a calculated one from the Alexandria database"}, "values": {"plasma_frequency_eV": 3.31, "rms_fermi_velocity_1e5_m_per_s": 3.2, "resistivity_times_mean_free_path_1e-16_ohm_m2": 15.9, "lowest_plasma_frequency_eV": 2.86, "highest_plasma_frequency_eV": 4.05, "resistivity_times_mean_free_path_along_best_axis_1e-16_ohm_m2": 10.2, "resistivity_times_mean_free_path_along_worst_axis_1e-16_ohm_m2": 22.1}, "ground_state": {"method": "r²SCAN", "program": "dft", "energy_above_hull_meV_per_atom": 89, "magnetic_order": "none"}, "notes_on_the_results": {"notes": ["The plasma frequency is 2.86 eV in the ab plane and 4.05 along c, with a root mean square of 3.31. On their own k-mesh, these sums have 0.61 states per eV and atom at the Fermi level.", "The resistivity times λ is 22.1 × 10⁻¹⁶ Ω m² in the ab plane and 10.2 along c, with a harmonic mean of 15.9."]}, "run_times": {"this_property": ["r²SCAN single point with band energies, 13 runs (13 atoms, 320 k-points): from 15 s to 52 s (both of those: bands at 320 k-points) on 16 vCPUs, summing to 7.1 min.", "BoltzTraP2, band interpolation and Boltzmann transport, 5 runs (13 atoms): from 4 s (11 bands, 56 irreducible k-points) to 63 s (12 bands, 3,082 irreducible k-points) on 4 vCPUs (AMD EPYC), summing to 83 s.", "Together these used 2.0 vCPU-hours."]}}